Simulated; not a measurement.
{"fragment": "RuCl2(CO)3", "formula": "RuC3O3Cl2", "face": "RuAl(100)", "about": "Part of a network of reactions for the thermal atomic layer deposition of RuAl on itself. The slab was cut from the crystal at rev-vdW-DF2's lattice (a = 2.993 Å), and is 8.8 Å thick, with its lowest 57% of atoms held and Al outermost. In rev-vdW-DF2 it had the lowest surface energy of 8 endings of 5 low-index faces that aren't polar, each in its smallest cell, at chemical potentials midway between those of the film's equilibria with its two neighbouring solids. In rev-vdW-DF2's tests of this slab with Cl, CO and an adatom, a finer k-mesh than the energies' moved an energy of adsorption by up to 0.02 eV (0.9%), a wider cell (where the site was the same) by 0.02 eV (0.9%), and more held layers by 0.02 eV (1.2%), where the percentages are of those energies' mean size.", "method": "Plane-wave PAW DFT. rev-vdW-DF2 made the structures and vibrations, from starts that learned potentials proposed, and r²SCAN+rVV10, optB88-vdW and RPBE are single points on those structures. optB88-vdW is close kin to rev-vdW-DF2, so their agreement shows little, and RPBE has no dispersion, so it binds large fragments too weakly. A star marks what is adsorbed. Each fragment is alone in its cell on a clean face, where a film that grows is crowded and rough. Energies are electronic, with no zero-point energy unless they say so. The slab is Al48Ru36, with its lowest 48 atoms held, in a cell of 1.07 nm² by 27.5 Å, with a dipole correction. Its k-mesh is 2×2 shifted for structures and 3×3 for energies, which are extrapolated from a Gaussian smearing of 0.2 eV. Each energy had a search for lower electronic states. rev-vdW-DF2's also tested for a magnet, and the other methods have spin only where it found one. Free molecules and solids were relaxed in rev-vdW-DF2 too, in cells and meshes of their own, and each method has one cutoff for them and the slab. Atoms count as bonded within 1.22 times the sum of their covalent radii plus 0.1 Å, and hollows of different stacking aren't told apart. Wavenumbers are with the slab held still, so by the reduced mass the stretch of a bond to one of its atoms is too low, by up to about half where that atom is much the lighter.", "search": "The learned potential PET-MAD relaxed 112 starts, which were made by bringing the free molecule down onto the face, and as that could put its centre on the slab, 72 more that were docked. It then tried 96 changes to the lowest. Another learned potential relaxed 144 more starts. DFT relaxed 5 of the proposed structures.", "known_errors": ["Against 9 binding energies of H, O and small molecules on Ru, Rh and Ir, derived from measurements, the mean absolute error was 0.33 eV (29% of the mean size) in rev-vdW-DF2, 0.49 (43%) in r²SCAN+rVV10, 0.33 (29%) in optB88-vdW and 0.29 (25%) in RPBE. In rev-vdW-DF2, all of them were too strong. RPBE's error is mostly that of NH₃ and two alkanes, which it binds too weakly or not at all. In rev-vdW-DF2, 7 differences between them of over 0.2 eV (0.61 on average) were 25% off, and 100% had the right sign. So rev-vdW-DF2 missed our pass mark (0.2 eV and 25%, with differences under 50% off and 85% right in sign). Trends between faces are barely tested. No measured case had a halogen, a precursor or a large ligand, or was on Mo or a compound.", "In all 26 whole reactions that were checked against tabulated enthalpies (of metal halides, carbonyls and RuO₄), all four methods put the way from the gaseous precursor to the film too far uphill, by a mean 1.6 to 1.9 eV a molecule (47% to 57% of the mean size). Their spread doesn't show this error, and how it's shared among the steps is unknown.", "A random 75 early fragments were searched again, about three times as hard and from another seed. In rev-vdW-DF2 that found a state over 0.1 eV lower (3% of a mean formation energy) in 6 of them, by at most 0.8 eV. The larger ones among them had had about 50 to 65 starts on PET-MAD, where later ones have 112."], "first_starts_that_became_something_else_on_PET-MAD": {"RuCl(CO)3* + Cl*": 24, "Ru(CO)3* + 2 Cl*": 4}, "adsorption_energy_eV": {"reaction": "RuCl2(CO)3(g) → RuCl2(CO)3*", "rev-vdW-DF2": -4.45, "r²SCAN+rVV10": -4.58, "optB88-vdW": -4.62, "RPBE": -3.24, "range": "1.38 eV, 33% of their mean size (0.17 eV without RPBE)", "signs": "agree"}, "formation_energy_eV": {"reaction": "Ru(solid) + 3 CH4(g) + 3 H2O(g) + 2 HCl(g) → RuCl2(CO)3* + 10 H2(g)", "rev-vdW-DF2": 1.58, "r²SCAN+rVV10": 2.2, "optB88-vdW": 0.99, "RPBE": 2.86, "range": "1.87 eV, 98% of their mean size (1.21 eV without RPBE)", "signs": "agree"}, "desorption": {"about": "Whole, by detailed balance with an ideal gas, assuming that every collision sticks with no barrier, on 15 sites a nm². It may react sooner. The adsorbate's atoms vibrate harmonically on a rigid slab, with imaginary modes and those under 50 cm⁻¹ raised to that, which understates the entropy of what is loosely bound.", "°C": [200, 300, 400], "rev-vdW-DF2_zero_point_change_on_adsorbing_eV": -0.02, "free_energy_of_adsorption_at_10_Pa_eV": {"rev-vdW-DF2": [-3.05, -2.77, -2.49], "r²SCAN+rVV10": [-3.17, -2.89, -2.61], "optB88-vdW": [-3.21, -2.93, -2.65], "RPBE": [-1.84, -1.55, -1.27]}, "log10_rate_constant_per_s": {"rev-vdW-DF2": [-28.8, -20.7, -15.0], "r²SCAN+rVV10": [-30.1, -21.7, -15.9], "optB88-vdW": [-30.5, -22.1, -16.2], "RPBE": [-15.8, -10.0, -5.9], "range": [14.7, 12.1, 10.3], "range_without_RPBE": [1.7, 1.4, 1.2]}}, "in_rev-vdW-DF2": {"bonded": "Ru to 1 Al; O to 1 Al; Cl to 1 Al (×2)", "bonds_to_the_slab_Å": {"Ru1–Al(s)": [2.78], "O7–Al(s)": [2.1], "Cl8–Al(s)": [2.35], "Cl9–Al(s)": [2.33]}, "own_bonds_Å": {"Ru1–C2": 1.98, "C2–O3": 1.15, "Ru1–C4": 1.86, "C4–O5": 1.16, "Ru1–C6": 1.81, "C6–O7": 1.2, "Ru1–Cl8": 2.52, "Ru1–Cl9": 2.59}, "bader_charge_e": -1.85, "bader_charges_e": {"Ru1": 0.6, "C2": 0.95, "O3": -1.1, "C4": 0.94, "O5": -1.14, "C6": 0.67, "O7": -1.29, "Cl8": -0.73, "Cl9": -0.75}, "work_function_eV": {"clean": 3.36, "with_it": 4.26}, "largest_move_of_a_slab_atom_Å": 0.17, "wavenumbers_cm-1": "39 46 53 55 65 72 93 107 111 138 164 193 208 219 234 332 369 378 445 460 517 540 570 606 1716 1961 2021", "structure_Å": "Ru1 0.00 0.00 2.90; C2 -0.41 -0.16 4.83; O3 -0.38 -0.32 5.97; C4 0.96 1.58 3.04; O5 1.57 2.57 3.12; C6 1.52 -0.85 2.40; O7 2.56 -1.40 2.15; Cl8 -1.33 -2.09 2.48; Cl9 -2.10 1.45 2.47; Al(s) 0.42 0.11 0.15; Al(s) 2.90 -1.55 0.08; Al(s) -1.24 -2.34 0.14; Al(s) -2.07 1.74 0.16"}, "doubts": ["Some of these results are doubtful; see the notes after them."], "notes_on_the_results": {"doubts": ["In DFT 2 of its 5 starts didn't stay whole, and the lowest of those became Ru(CO)3* + 2 Cl*, so this minimum may be a high and short-lived one, whose energy is no guide to how strongly the face binds it."]}, "run_times": ["a search for a fragment's poses with the learned potential PET-MAD (93 atoms): 1,838 s on 16 vCPUs (Intel Xeon).", "relaxations with a learned potential, and not DFT (93 atoms): 36 s on one shared H100.", "rev-vdW-DF2 relaxation of a slab, 6 runs (84 to 93 atoms): 28 to 1,437 s each on 16 vCPUs (AMD EPYC, Intel Xeon).", "rev-vdW-DF2 single point on a slab, with a search for lower electronic states, 3 runs (84 to 93 atoms): 16 to 263 s each on 16 vCPUs (AMD EPYC).", "r²SCAN+rVV10 single point on a slab, with a search for lower electronic states, 2 runs (84 to 93 atoms): 105 to 442 s each on 16 vCPUs (AMD EPYC, Intel Xeon).", "optB88-vdW single point on a slab, with a search for lower electronic states, 2 runs (84 to 93 atoms): 30 to 79 s each on 16 vCPUs (AMD EPYC).", "RPBE single point on a slab, with a search for lower electronic states, 2 runs (84 to 93 atoms): 25 to 116 s each on 16 vCPUs (AMD EPYC, Intel Xeon).", "rev-vdW-DF2 force constants of an adsorbate by finite differences in the DFT code, 2 runs (93 atoms): 351 to 978 s each on 16 vCPUs (AMD EPYC, Intel Xeon)."]}